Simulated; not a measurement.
{"formula": "Na3Bi2PuTe6", "space_group": "C2/m", "property": "magnetic ground state among collinear orders", "method": {"name": "r²SCAN+rVV10", "program": "dft", "known_error": "On compounds of Ce, Yb and the actinides in our tests, it told rightly whether a magnet has a net moment or is an antiferromagnet in 29 of 41, and gave moments to 30 of 43 that have no magnetic order."}, "notes": ["The moments are spins alone, and a site's is that within a sphere whose radius is about 0.4 of its atom's shortest bond.", "A label such as Te2 counts that element's sites, in the structure's order.", "The values with spin–orbit coupling rest on a further run, with no atom moved and the spins started along c. All the others leave it out. A small change in an actinide's spin doesn't show that the coupling matters little.", "A partly filled 5f shell has several states in r²SCAN, and a calculation can end in one that is up to 0.1 eV per atom above the lowest, with another gap and another ranking of the magnetic orders.", "The moments on plutonium are the spins alone, without the orbital moment, which opposes the spin and is usually as large or larger. The real moments on plutonium, and their order, may be quite different, or they may vanish. With five 5f electrons plutonium's real moment is about 1 μB at most, and with six it is zero, so a larger spin here doesn't mean a larger real moment.", "With moments on an open 5f shell, the gap in r²SCAN+rVV10 was typically one to two thirds of HSE06's in our tests, both without spin–orbit coupling, which may narrow them.", "With spin–orbit coupling a gap in r²SCAN+rVV10 is usually too narrow, so it needn't be nearer the real one than the gap without."], "caution": "Some of these results are doubtful; see the notes after them.", "structure": {"cell": {"a": 7.74, "b": 13.431, "c": 7.911, "beta": 109.06}, "sites": [["Na", "2a", 0, 0, 0], ["Na", "4g", 0, 0.3296, 0], ["Bi", "4h", 0, 0.1663, 0.5], ["Pu", "2d", 0, 0.5, 0.5], ["Te", "4i", 0.2457, 0, 0.7437], ["Te", "8j", 0.2464, 0.3326, 0.7391]], "relaxed_in": "r²SCAN+rVV10", "starting_structure": "a calculated one from the Alexandria database"}, "values": {"magnetic_order": "ferromagnetic", "kind_of_order_is_decided_in_this_method": false, "net_moment_μB_per_formula_unit": 5.0, "magnetisation_T": 0.15, "site_moments_μB": {"Pu": 4.97, "Te2": -0.03}, "with_spin_orbit": {"sizes_of_spin_moments_μB": {"Pu": 4.79}, "net_spin_moment_μB_per_formula_unit": 4.86}, "without_it_on_the_same_k_points": {"sizes_of_spin_moments_μB": {"Pu": 4.97}, "net_spin_moment_μB_per_formula_unit": 5.0}, "list_of_orders": [{"order": "spins opposed in none of the Pu–Pu pairs at 7.75 Å and all at 7.91 Å", "energy_meV_per_magnetic_atom": -40}, {"order": "spins opposed in 2/3 of the Pu–Pu pairs at 7.75 Å and all at 7.91 Å", "energy_meV_per_magnetic_atom": -1.3}, {"order": "spins opposed in 2/3 of the Pu–Pu pairs at 7.75 Å and none at 7.91 Å", "energy_meV_per_magnetic_atom": -1.0}, {"order": "parallel spins", "energy_meV_per_magnetic_atom": 0}]}, "ground_state": {"method": "r²SCAN+rVV10", "program": "dft", "energy_above_hull_meV_per_atom": 3}, "notes_on_the_results": {"notes": ["By their coarse meshes of k-points, the list's energies can be several meV off.", "The magnetic order is undecided, since the lowest states are too close to rank with confidence. One of them has opposed spins and no net moment, and the values are for another.", "No state is clearly lower than this one, of those found from six collinear starts. The list's distances and energies, per Pu, are from rougher runs with fewer k-points, on the structure relaxed from parallel spins. With the full k-points, and relaxed only where that promised a gain, the best other state lies 0.2 meV per Pu lower. That is so slight that parallel spins are shown by convention. The list leaves out further states, from +5.9 up.", "The rougher runs and the final ones disagree by far more than their k-points explain, so they probably reached different fillings of the orbitals. So the differences from parallel spins in the list aren't couplings of the spins, and the order is in doubt."]}}